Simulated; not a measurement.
{"formula": "Ba4Co3NbO12", "space_group": "P1", "property": "surface energy and band edges", "of": {"face": "(0 1 0)", "terminations": ["BaO, with Ba at 0.74 Å beneath it as cut", "Ba, with O at 0.08 Å beneath it as cut"]}, "method": {"name": "r²SCAN+U (U = 2.3 eV on Co) on a slab", "program": "dft"}, "notes": ["The cut breaks 28.8 Ba–O (2.77 to 2.97 Å) and 3.6 Co–O (1.96 Å) bonds per nm², for the two new faces together.", "The slab's two sides differ, so its energy and stress are their means, and any pair of numbers is in the order of the terminations.", "In the slab's middle, the orbitals that have a U started from the crystal's own filling. Near its faces they went on from a thinner slab's, which had started from that too. The free atoms were slightly shaken. The outer ions' other fillings weren't searched, and one may lie lower.", "The slab is bare and stoichiometric. A learned potential (PET-OMat) chose its cut and starting positions, from which r²SCAN+U relaxed it, with its middle held.", "The remaining notes are on the crystal's structure and ground state.", "In our tests on oxides, the gap in r²SCAN with a U missed measured ones by 0.5 eV on average, and was about as often too wide as too narrow.", "r²SCAN+U can choose the wrong magnetic order, or give one to a crystal that really has none.", "With a U, an order of the d orbitals can distort a crystal far more than it really does."], "caution": "Some of these results are doubtful; see the notes after them.", "values": {"mean_surface_energy_J_per_m2": null, "ionisation_energy_eV": null, "electron_affinity_eV": null}, "structure": {"cell": {"a": 5.66, "b": 5.664, "c": 9.822, "alpha": 73.47, "beta": 89.92, "gamma": 60.08}, "sites": [["Ba", "1a", 0, 0, 0], ["Ba", "1a", 0.1548, 0.6912, 0.4669], ["Ba", "1a", 0.5828, 0.8343, 0.7511], ["Ba", "1a", 0.7429, 0.517, 0.2251], ["Co", "1a", 0.2805, 0.4366, 0.847], ["Co", "1a", 0.3731, 0.2558, 0.1128], ["Co", "1a", 0.461, 0.0816, 0.377], ["Nb", "1a", 0.8696, 0.261, 0.6086], ["O", "1a", 0.0349, 0.4954, 0.9772], ["O", "1a", 0.0762, 0.8477, 0.734], ["O", "1a", 0.0808, 0.3484, 0.7368], ["O", "1a", 0.1596, 0.1786, 0.4912], ["O", "1a", 0.2703, 0.0256, 0.2412], ["O", "1a", 0.2714, 0.4618, 0.2393], ["O", "1a", 0.4698, 0.4933, 0.9791], ["O", "1a", 0.472, 0.0557, 0.9826], ["O", "1a", 0.5708, 0.3488, 0.7377], ["O", "1a", 0.6618, 0.1775, 0.4924], ["O", "1a", 0.6634, 0.673, 0.4939], ["O", "1a", 0.7105, 0.0233, 0.2427]], "relaxed_in": "r²SCAN+U (U = 2.3 eV on Co)", "starting_structure": "a guess, made by putting other elements into another crystal's structure, and relaxing or resizing it with learned potentials", "slab": {"atoms": 200, "thickness_A": 23.2, "surface_cell": {"a": 9.82, "b": 11.32, "gamma": 89.9}}}, "ground_state": {"method": "r²SCAN+U", "program": "dft", "energy_above_hull_meV_per_atom": 0, "magnetic_order": "antiferromagnetic"}, "notes_on_the_results": {"notes": ["Those differ slightly, which adds to the error of any difference between the runs, and can by itself fail a check.", "The slab, or the cell that it's set against, may not have kept the crystal's state of spins and orbitals, since the slab has under a quarter of that cell's gap. So its figures are unreliable, and none is given as a value.", "The remaining notes are on the crystal's structure and ground state.", "The crystal's structure is within 0.1 Å of space group R3m.", "The crystal's relaxation began in space group R-3m with 20 atoms in the primitive cell, and didn't keep that symmetry."], "on_the_method": {"known_error": "None applies, since it gives no value."}}, "run_times": {"this_property": ["The learned potential PET-OMat, first guess at the structure, which DFT may not use (40 atoms): 16 s on 4 vCPUs (AMD EPYC).", "The learned potential PET-OMat, screening and relaxations of candidate slabs, 8 runs: from 12 s (at most 96 atoms) to 7.2 min (at most 200 atoms, 10 faces) on 16 vCPUs, summing to 21 min.", "r²SCAN+U single point, 8 runs (spin-polarised, cell with vacuum): from 28 min (200 atoms, 6 k-points) to 1.7 h (200 atoms, 30 k-points) on 32 vCPUs, summing to 8.2 h.", "r²SCAN+U single point, 18 runs (spin-polarised): from 46 s (40 atoms, 30 k-points) to 43 min (200 atoms, 6 k-points, cell with vacuum) on 16 vCPUs (AMD EPYC), summing to 3.4 h.", "r²SCAN+U relaxation in a fixed cell, 6 runs (spin-polarised): from 2.6 min (40 atoms, 30 k-points, 8 steps) to 17 min (120 atoms, 4 k-points, cell with vacuum, 8 steps) on 16 vCPUs (AMD EPYC), summing to 57 min.", "r²SCAN+U relaxation in a fixed cell, 4 runs (200 atoms, spin-polarised, cell with vacuum): from 35 min (6 k-points, 12 steps) to 1.7 h (16 k-points, 10 steps) on 32 vCPUs, summing to 5.3 h.", "r²SCAN+U single point with band energies, 2 runs (200 atoms, 30 k-points, bands at 14 k-points, spin-polarised, cell with vacuum): 40 to 41 min each on 32 vCPUs (AMD EPYC).", "r²SCAN+U single point with band energies (40 atoms, 16 k-points, bands at 1 k-point, spin-polarised): 29 s on 16 vCPUs (AMD EPYC).", "r²SCAN+U single point, with its SCF unconverged, 5 runs (spin-polarised, cell with vacuum): from 73 min (120 atoms, 12 k-points) to 3.2 h (200 atoms, 6 k-points) on 32 vCPUs, summing to 10 h.", "r²SCAN+U single point, out of memory, 4 runs (spin-polarised, cell with vacuum): from 7 s (120 atoms, 12 k-points) to 14 min (120 atoms, 60 k-points) on 32 vCPUs, summing to 15 min.", "r²SCAN+U single point (120 atoms, 12 k-points, spin-polarised, cell with vacuum): 83 min on 32 vCPUs (Intel Xeon).", "HSE06 single point with band energies (40 atoms, 16 k-points, bands at 2 k-points, spin-polarised): 36 min on 32 vCPUs (AMD EPYC).", "PBEsol+U single point, 2 runs (40 atoms, 6 k-points, spin-polarised): 27 to 47 s each on 4 vCPUs (AMD EPYC).", "PBEsol+U search for the lowest filling of the orbitals (40 atoms, 6 k-points, spin-polarised, light settings): 14 min on 4 vCPUs (AMD EPYC).", "HSE06 single point with band energies (40 atoms, 16 k-points, bands at 2 k-points, spin-polarised): 3.3 min on 32 vCPUs (AMD EPYC).", "Together these used 950 vCPU-hours.", "These runs were for 8 cuts of its faces together."]}}